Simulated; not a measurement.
{"material": "amorphous Sc₂O₃", "defect": "Y in place of Sc", "method": "These results are calculated by density functional theory, in the hybrid HSE06 unless a key names another functional. The film is modelled by 6 periodic cells, with no surface, which were chosen from 11 for a low energy and a wide gap. First the learned potential PET-MAD-S 1.6 quenched them from the melt at about 300 K/ps, with springs to keep hot anions from pairing. r²SCAN then aged each by keeping whichever of over 100 local disturbances lowered it, and r²SCAN+rVV10 relaxed it to zero stress. Plain r²SCAN then relaxed its atoms once more. Each site is a random Sc atom of a cell. The film only relaxes about the defect, and isn't melted or annealed with it, so an impurity that was there during growth may be bonded otherwise. Our plane-wave PAW DFT code relaxed each charge at fixed volume and spin, first in r²SCAN (500 eV) from distorted starts and from the neighbouring charges' structures, and then in HSE06 (450 eV) from the best of those, at Γ. Spin–orbit coupling and zero-point motion are left out. Charged cells have Kumagai and Oba's correction, and vertical levels that of Gake et al., both in our own code, with the film's dielectric constants from perturbation theory in r²SCAN, at Γ in one to three of its cells.", "known_error": "In our tests, mostly on vacancies, H and main-group guests in oxides and nitrides, a site's thermodynamic level in HSE06 moved by 0.05 eV in VASP at the same structures (root mean square), by 0.2 in a cell four times as large, and by 0.2 with 60% more starts, which moved a mean of six sites by 0.1. Most hardly moved, and a few by 1 eV or more. Those starts moved HSE06's vertical levels by 0.4 eV, and formation energies in both HSE06 and r²SCAN by 0.2, apart from two sites in Si₃N₄. Where we compared them, HSE06's gaps of such cells lay from about 1.5 eV under measured ones (SiO₂ and AlN) to about 1 over (Nb₂O₅), so whether a level near an edge is in a real film's gap isn't settled.", "check_against_measurements": "In HSE06, eleven vertical levels in amorphous oxides were 0.9 eV from measured absorption, photoemission and detrapping energies (root mean square), which misses our bar of 0.6, though an absorption also has the attraction that these leave out. The error in a change was 1.2 eV, against 2.1 for predicting none. HSE06's thermodynamic levels in two silicate glasses failed against redox potentials in melts: under 80% of pairs were in order, and changes were worse than predicting none. A melt compensates each charge and these cells don't, and the errors follow the defect's charge, by about 1 eV for each unit.", "definitions": "A level is the Fermi level at which two relaxed charges are equal in energy, whatever barrier lies between them. A vertical level keeps the atoms of its first charge, and has no attraction between electron and hole. Each method's edges are its own highest filled and lowest empty levels of the same cell with nothing added. They can be tail states, and they and the film's own traps can lie on the miscoordinated atoms that a fast quench leaves. U is the level at which a charge gains an electron less that at which it loses one. It is given only at sites where every carrier is on or beside the defect, and the spin on the Y changes in both steps with no bond between anions made or broken, so its mean needn't be the difference of the mean levels. A carrier counts as spread if under about half of it lies in a sphere of 15 atoms' volume. So small a cell can't hold a shallow, hydrogen-like state. A state with no unpaired electron is spin-restricted. Each method has its own state of each charge, which is the lowest that it found, except that one with a spread carrier has to be 0.7 eV lower to count, and one with a carrier trapped elsewhere 0.5 eV. Charges that weren't tried can be lower, as the film itself can trap further carriers. A bond is any contact within 0.45 Å of the covalent radii's sum that no third atom bridges at over 80°. Formation energies have the Fermi level at the method's own valence edge, and exchange atoms with hcp Y and hcp Sc. They leave out what the glass itself gained, where undoing the defect shows a gain. If the Y held all the change, its formal valence would be the charge plus 3. An atom's spin or share is that in its Voronoi cell.", "charges_tried": ["+1", "0", "−1"], "site": "6 of 6", "place_angstrom": [7.33, 7.86, 3.26], "bonds_of_the_Sc_that_was_there_in_r2scan": "O at 1.95, O at 2.00, O at 2.10, O at 2.10, O at 2.14, O at 2.41 Å", "the_host_cells_atoms_by_number_of_bonds_in_r2scan": {"O": {"3": 11, "4": 47, "5": 5}, "Sc": {"5": 11, "6": 26, "7": 5}}, "structure_before_relaxing_made_from_the_r2scan_host": {"lattice_angstrom": [[10.749, 0.004, 0.119], [0.006, 10.828, -0.389], [0.119, -0.389, 11.073]], "positions_angstrom": {"O1": [7.87, 3.09, 1.65], "O2": [8.05, 6.37, 4.39], "O3": [10.41, 5.9, 5.78], "O4": [9.61, 8.1, 2.52], "O5": [0.47, 0.42, 10.65], "O6": [5.82, 0.09, 9.94], "O7": [10.68, 8.54, 6.09], "O8": [8.49, 8.98, 4.66], "O9": [9.65, 0.44, 4.93], "O10": [7.33, 9.63, 2.13], "O11": [8.49, 6.71, 7.61], "O12": [3.04, 10.02, 10.82], "O13": [5.06, 10.69, 5.31], "O14": [1.41, 7.15, 3.74], "O15": [2.46, 1.36, 5.03], "O16": [10.0, 0.78, 2.23], "O17": [8.26, 1.19, 7.16], "O18": [8.86, 2.32, 9.85], "O19": [8.72, 3.81, 4.57], "O20": [0.76, 10.02, 3.03], "O21": [8.19, 4.95, 10.36], "O22": [0.47, 8.38, 8.57], "O23": [3.87, 9.91, 2.3], "O24": [2.87, 8.77, 5.28], "O25": [8.31, 9.67, 8.05], "O26": [4.74, 6.94, 1.35], "O27": [3.66, 5.22, 3.93], "O28": [5.63, 8.47, 4.0], "O29": [10.45, 9.1, -0.01], "O30": [10.24, 5.45, 3.1], "O31": [7.9, 7.93, 10.43], "O32": [3.59, 4.81, 8.78], "O33": [10.65, 6.36, 0.24], "O34": [5.71, 0.81, 1.76], "O35": [0.77, 2.86, 8.81], "O36": [5.37, 4.53, 0.22], "O37": [4.52, 6.53, 6.08], "O38": [5.31, 8.5, 7.76], "O39": [2.96, -0.4, 8.24], "O40": [6.33, 2.83, 9.13], "O41": [6.06, 6.21, 9.04], "O42": [3.1, 2.01, 10.81], "O43": [4.62, 3.0, 5.43], "O44": [2.4, 5.02, 1.35], "O45": [8.42, 0.02, 10.83], "O46": [0.68, 5.55, 8.78], "O47": [0.11, 0.12, 7.93], "O48": [1.96, 4.44, 5.77], "O49": [3.23, 2.32, 8.07], "O50": [1.15, 3.18, 3.33], "O51": [1.83, 8.14, 1.21], "O52": [6.68, 4.62, 6.57], "O53": [9.13, 4.09, 7.77], "O54": [2.13, 7.05, 7.15], "O55": [10.56, 2.51, 5.88], "O56": [5.52, 8.52, 10.67], "O57": [10.68, 3.56, 0.59], "O58": [6.91, 1.3, 4.12], "O59": [7.58, 6.55, 1.63], "O60": [3.23, 7.63, 9.7], "O61": [6.18, 4.54, 3.26], "O62": [4.07, 2.88, 2.43], "O63": [1.91, 1.2, 2.07], "Sc64": [10.06, 7.41, 4.41], "Sc65": [0.09, 4.18, 4.66], "Sc66": [9.51, 1.89, 0.65], "Sc67": [7.46, 0.83, 9.07], "Sc68": [2.32, 8.95, 3.33], "Sc69": [8.28, 4.92, 2.87], "Sc70": [6.18, 2.53, 2.78], "Sc71": [9.14, 7.6, 0.65], "Sc72": [4.33, 9.62, 9.21], "Sc73": [4.37, 3.19, 9.66], "Sc74": [5.67, 10.42, 3.31], "Sc75": [9.24, 10.09, 2.96], "Sc76": [8.39, 1.95, 5.29], "Sc77": [3.9, 1.34, 6.37], "Sc78": [4.17, 6.64, 8.16], "Sc79": [3.02, 3.25, 4.24], "Sc80": [0.97, 10.42, 0.84], "Sc81": [5.35, 4.88, 5.12], "Sc82": [6.25, 6.8, 0.02], "Sc83": [10.0, 2.2, 7.77], "Sc84": [7.17, 3.7, -0.13], "Sc85": [10.22, 4.27, 10.02], "Sc86": [0.98, 6.3, 1.9], "Sc87": [4.82, 8.74, 5.77], "Sc88": [7.22, 7.95, 8.52], "Sc89": [1.62, 9.13, 6.96], "Sc90": [6.76, 10.26, 0.19], "Sc91": [7.28, 4.61, 8.44], "Sc92": [1.68, 3.15, 1.28], "Sc93": [10.01, 9.87, 9.41], "Sc94": [1.87, 1.11, 9.23], "Sc95": [1.27, 7.26, 10.09], "Sc96": [8.44, 5.31, 6.04], "Sc97": [4.36, 5.07, 1.99], "Sc98": [3.74, 8.54, 0.66], "Sc99": [0.73, 1.2, 3.98], "Sc100": [2.01, 4.13, 7.79], "Sc101": [3.73, 1.02, 1.32], "Sc102": [9.27, 10.05, 6.22], "Sc103": [10.61, 6.81, 7.54], "Sc104": [2.6, 6.42, 5.29], "Y105": [7.33, 7.86, 3.26]}}, "gap_in_hse06_ev": 5.51, "gap_in_r2scan_ev": 4.24, "levels": [{"charges": "+1/0", "above_valence_edge_in_hse06_ev": 1.11, "below_conduction_edge_in_hse06_ev": 4.4, "above_valence_edge_in_r2scan_ev": 0.32, "notes_on_hse06": ["Here the spin changes on the atoms beside the Y, and hardly on the Y itself."]}, {"charges": "0/−1", "above_valence_edge_in_hse06_ev": 4.65, "below_conduction_edge_in_hse06_ev": 0.86, "above_valence_edge_in_r2scan_ev": 3.76, "notes_on_hse06": ["Here a carrier lies mainly on the film's atoms beyond the defect's first neighbours at charge −1, in a trap that the film has anyway or that the defect made."]}], "vertical_levels": [{"from_charge": "+1", "to_charge": "0", "above_valence_edge_in_hse06_ev": 3.41, "below_conduction_edge_in_hse06_ev": 2.1}], "states_in_hse06": [{"charge": "+1", "unpaired_electrons": 1, "carriers": "on or beside the defect", "lowest_of_the_charges_tried_at_fermi_levels": "below 1.11 eV", "formation_energy_in_r2scan_ev": -0.06, "correction_included_in_hse06_ev": 0.09, "bonds_of_the_added_Y": "O at 2.11, O at 2.16, O at 2.23, O at 2.23, O at 2.43, O at 2.50, O at 2.65 Å", "atoms_with_most_spin": [{"atom": "O8", "spin": 0.79, "from_the_added_atom_angstrom": 2.4, "bonds": "Sc at 2.13, Sc at 2.32, Y at 2.43 Å"}, {"atom": "O9", "spin": 0.18, "from_the_added_atom_angstrom": 3.9, "bonds": "Sc at 2.02, Sc at 2.02, Sc at 2.03 Å"}], "other_minima": [{"uncorrected_energy_over_this_in_hse06_ev": 0.19, "unpaired_electrons": 1, "carriers": "some trapped elsewhere in the film"}, {"uncorrected_energy_over_this_in_hse06_ev": 0.36, "unpaired_electrons": 1}], "unpaired_electrons_tried_in_either_method": [1], "starts": {"HSE06": 3, "r²SCAN": 13}, "largest_force_ev_per_angstrom": 0.014, "relaxed_positions_of_atoms_that_moved_over_0.15_angstrom": {"O4": [9.5, 8.06, 2.63], "O7": [10.62, 8.41, 6.23], "O8": [8.24, 8.72, 4.99], "O9": [9.26, -0.13, 4.89], "O12": [3.2, 10.01, 10.88], "O15": [2.54, 1.46, 4.93], "O16": [9.82, 1.22, 2.6], "O20": [0.8, 10.12, 2.91], "O21": [8.25, 4.87, 10.23], "O22": [0.37, 8.2, 8.89], "O23": [3.87, 10.07, 2.35], "O24": [2.74, 8.81, 5.44], "O26": [5.05, 7.06, 1.52], "O28": [5.39, 8.59, 4.06], "O29": [10.1, 9.51, 0.56], "O31": [8.06, 7.84, 10.39], "O32": [3.39, 4.9, 8.91], "O33": [10.91, 6.52, 0.18], "O35": [0.75, 2.71, 8.67], "O39": [2.9, -0.48, 8.41], "O43": [4.6, 3.17, 5.43], "O44": [2.48, 5.15, 1.29], "O46": [0.56, 5.31, 8.62], "O47": [0.09, -0.03, 7.9], "O51": [2.01, 8.26, 1.4], "O53": [9.09, 3.9, 7.62], "O54": [2.1, 7.03, 7.38], "O55": [10.53, 2.22, 5.6], "O58": [6.73, 1.44, 4.17], "O59": [7.78, 6.4, 1.47], "O60": [3.41, 7.6, 9.77], "O63": [1.85, 1.26, 1.93], "Sc71": [9.31, 7.6, 0.64], "Sc75": [9.36, 10.1, 2.57], "Sc76": [8.46, 1.71, 5.07], "Sc77": [3.95, 1.5, 6.31], "Sc80": [1.22, 10.31, 0.77], "Sc82": [6.39, 6.76, -0.02], "Sc83": [10.03, 2.07, 7.58], "Sc85": [10.16, 4.06, 9.89], "Sc86": [1.09, 6.41, 1.92], "Sc87": [4.72, 8.85, 5.86], "Sc89": [1.53, 9.12, 7.14], "Sc93": [9.94, 9.77, 9.63], "Sc95": [1.61, 6.74, 9.65], "Sc96": [8.41, 5.17, 5.98], "Sc98": [3.87, 8.57, 0.74], "Sc99": [0.82, 1.27, 3.8], "Sc102": [9.26, 9.96, 6.39], "Sc103": [10.44, 6.78, 7.56], "Y105": [7.07, 7.73, 3.11]}}, {"charge": "0", "unpaired_electrons": 0, "lowest_of_the_charges_tried_at_fermi_levels": "above 1.11 eV and below 4.65 eV", "formation_energy_in_r2scan_ev": 0.26, "bonds_of_the_added_Y": "O at 2.17, O at 2.20, O at 2.23, O at 2.28, O at 2.39, O at 2.50, O at 2.80 Å", "unpaired_electrons_tried_in_either_method": [0], "starts": {"HSE06": 1, "r²SCAN": 13}, "largest_force_ev_per_angstrom": 0.013, "relaxed_positions_of_atoms_that_moved_over_0.15_angstrom": {"O2": [8.16, 6.52, 4.33], "O4": [9.46, 8.44, 2.64], "O6": [5.84, 0.0, 9.71], "O7": [10.37, 8.63, 5.96], "O8": [7.5, 9.42, 4.59], "O9": [9.59, 0.29, 4.91], "O10": [7.0, 9.67, 1.99], "O13": [4.99, 10.69, 5.5], "O20": [1.17, 10.06, 3.06], "O21": [8.11, 4.73, 10.3], "O22": [0.58, 8.48, 8.37], "O23": [4.13, 10.21, 2.23], "O24": [2.67, 8.73, 5.52], "O26": [5.07, 6.99, 1.45], "O28": [4.94, 8.46, 3.95], "O29": [10.65, 9.07, -0.1], "O30": [10.35, 5.57, 3.07], "O31": [8.05, 7.71, 10.39], "O32": [3.51, 4.83, 8.98], "O33": [10.77, 6.43, 0.34], "O34": [5.89, 1.38, 1.17], "O35": [0.7, 3.02, 8.78], "O46": [0.37, 5.68, 8.82], "O47": [0.16, 0.28, 8.0], "O51": [2.1, 8.16, 1.36], "O53": [9.04, 4.03, 7.61], "O54": [2.19, 6.48, 7.31], "O56": [5.62, 8.52, 10.52], "O58": [7.05, 1.26, 3.94], "O59": [7.82, 6.46, 1.53], "Sc64": [10.17, 7.36, 4.25], "Sc68": [2.66, 8.93, 3.4], "Sc69": [8.42, 4.95, 2.81], "Sc71": [9.28, 7.73, 0.74], "Sc74": [5.72, 10.42, 3.65], "Sc75": [8.74, 10.3, 2.91], "Sc80": [1.07, 10.37, 0.95], "Sc82": [6.47, 6.58, -0.04], "Sc84": [7.09, 3.46, -0.13], "Sc86": [1.21, 6.34, 1.89], "Sc87": [4.63, 8.71, 5.89], "Sc89": [1.33, 9.58, 6.84], "Sc90": [6.64, 10.43, 0.11], "Sc91": [7.24, 4.47, 8.39], "Sc95": [1.28, 7.25, 9.92], "Sc98": [3.92, 8.58, 0.62], "Sc100": [1.92, 4.43, 7.83], "Sc102": [8.79, 9.96, 6.04], "Sc103": [10.45, 6.95, 7.46], "Y105": [6.81, 7.69, 3.1]}}, {"charge": "−1", "unpaired_electrons": 1, "carriers": "some trapped elsewhere in the film", "lowest_of_the_charges_tried_at_fermi_levels": "above 4.65 eV", "formation_energy_in_r2scan_ev": 4.02, "correction_included_in_hse06_ev": -0.02, "bonds_of_the_added_Y": "O at 2.18, O at 2.19, O at 2.23, O at 2.27, O at 2.36, O at 2.56, O at 2.72 Å", "atoms_with_most_spin": [{"atom": "Sc74", "spin": 0.35, "from_the_added_atom_angstrom": 3.0, "bonds": "O at 2.04, O at 2.18, O at 2.18, O at 2.21, O at 2.21, O at 2.42 Å"}, {"atom": "Sc70", "spin": 0.28, "from_the_added_atom_angstrom": 5.3, "bonds": "O at 2.03, O at 2.04, O at 2.15, O at 2.19, O at 2.27 Å"}, {"atom": "Sc101", "spin": 0.11, "from_the_added_atom_angstrom": 5.5, "bonds": "O at 2.00, O at 2.08, O at 2.10, O at 2.16, O at 2.18, O at 2.41 Å"}], "unpaired_electrons_tried_in_either_method": [1], "starts": {"HSE06": 2, "r²SCAN": 13}, "largest_force_ev_per_angstrom": 0.015, "relaxed_positions_of_atoms_that_moved_over_0.15_angstrom": {"O1": [8.01, 3.15, 1.69], "O4": [9.41, 8.45, 2.67], "O6": [5.85, -0.03, 9.68], "O7": [10.39, 8.61, 5.98], "O8": [7.55, 9.41, 4.63], "O9": [9.66, 0.28, 4.94], "O10": [6.97, 9.71, 1.99], "O13": [5.0, 10.7, 5.51], "O20": [1.19, 10.04, 3.04], "O21": [8.08, 4.68, 10.34], "O22": [0.58, 8.47, 8.41], "O23": [4.07, 10.07, 2.16], "O24": [2.67, 8.73, 5.5], "O26": [5.05, 6.98, 1.44], "O28": [4.93, 8.45, 3.95], "O29": [10.61, 9.07, -0.08], "O31": [8.02, 7.68, 10.41], "O32": [3.51, 4.82, 8.94], "O34": [5.88, 1.49, 1.06], "O35": [0.71, 3.01, 8.78], "O46": [0.39, 5.67, 8.85], "O47": [0.15, 0.26, 7.99], "O51": [2.04, 8.12, 1.28], "O54": [2.16, 6.48, 7.29], "O56": [5.61, 8.55, 10.52], "O58": [7.22, 1.2, 3.92], "O59": [7.79, 6.46, 1.57], "Sc64": [10.13, 7.35, 4.27], "Sc68": [2.66, 8.89, 3.38], "Sc71": [9.24, 7.74, 0.77], "Sc74": [5.67, 10.5, 3.59], "Sc75": [8.7, 10.36, 2.96], "Sc80": [1.08, 10.36, 0.93], "Sc82": [6.46, 6.54, -0.03], "Sc84": [7.03, 3.38, -0.05], "Sc86": [1.16, 6.32, 1.89], "Sc87": [4.64, 8.74, 5.88], "Sc89": [1.33, 9.56, 6.86], "Sc90": [6.62, 10.46, 0.1], "Sc91": [7.22, 4.43, 8.44], "Sc98": [3.9, 8.55, 0.6], "Sc100": [1.91, 4.43, 7.82], "Sc101": [3.81, 1.02, 1.46], "Sc102": [8.83, 9.96, 6.07], "Sc103": [10.48, 6.93, 7.49], "Y105": [6.82, 7.74, 3.12]}}]}